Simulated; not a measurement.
{"formula": "Mn3IBr7", "space_group": "Cm", "property": "relaxed structure and formation energy", "method": {"name": "r²SCAN+U+rVV10 (U = 1.7 eV on Mn)", "program": "dft", "known_error": "On oxides and halides with a U in our tests, it missed measured formation enthalpies by 0.03 eV per atom and volumes by 2% on average. Its competing phases and elements may have used any of our builds. Put on one zero, their energies agreed within 0.13 meV per atom in nine of ten, but about one magnetic run in fifty ended in another state."}, "notes": ["A learned potential took the relaxation's first steps, and DFT finished it. No distortion of lower symmetry was looked for, except any that an order of spins or orbitals brings, so the crystal may be unstable against one.", "The values with spin–orbit coupling rest on a further run, with no atom moved and the spins started along c. All the others leave it out.", "The hull is built from a list of measured and predicted phases of these elements, in the same method. Most of those were relaxed by a learned potential and then loosely by DFT, which in a few left the potential's cell as it was.", "The energies of the metals with a U, and of O₂, F₂ and Cl₂, each have a shift that is fitted to measured formation enthalpies.", "The states at the Fermi level are averaged over about 0.1 eV.", "A label such as Mn1 counts that element's sites, in the structure's order.", "The formation energy is relative to Mn's fitted energy, solid I₂ and solid Br₂.", "Our list of phases has no other structure of this formula, so none was compared.", "r²SCAN+U+rVV10 can choose the wrong magnetic order, or give one to a crystal that really has none."], "caution": "Some of these results are doubtful; see the notes after them.", "values": {"formation_energy_eV_per_atom": -0.913, "energy_above_hull_meV_per_atom": 130, "band_gap_eV": 0.0, "states_at_fermi_level_per_eV_per_atom": 0.53, "unenhanced_sommerfeld_coefficient_mJ_per_K2_per_mol_of_atoms": 1.24, "density_g_per_cm3": 4.52, "volume_Å3_per_atom": 28.41, "magnetic_order": "ferromagnetic", "kind_of_order_is_decided_in_this_method": true, "net_moment_μB_per_formula_unit": 13.0, "formation_energy_with_spin_orbit_eV_per_atom": -0.911, "band_gap_with_spin_orbit_eV": 0.0, "states_at_fermi_level_with_spin_orbit_per_eV_per_atom": 0.54, "dimensions_of_bonding": 2, "is_polar": true, "nearest_neighbours_Å": {"Mn–Br": 2.5, "Mn–I": 2.88}, "neighbours": {"Mn1": "5 Br (4 at 2.50 and 1 at 2.77 Å) and 1 I at 2.97 Å [MnBr₅I octahedron, uneven bonds]", "Mn2": "5 Br (2 at 2.56, 1 at 2.66 and 2 at 2.67 Å) and 1 I at 2.88 Å [MnBr₅I octahedron]", "I": "3 Mn (2 at 2.88 and 1 at 2.97 Å)", "Br1, Br3, Br4 and Br5": "2 Mn at 2.50 to 2.67 Å (93 to 97° apart)", "Br2": "3 Mn (2 at 2.67 and 1 at 2.77 Å)"}, "shortest_distances_of_other_pairs_Å": {"Mn–Mn": 3.72}, "lowest_mixture_of_other_formulas": [{"formula": "MnBr2", "space_group": "P-3m1", "share_of_atoms": 0.818, "formation_energy_eV_per_atom": -1.259, "structure_is_from": "the Materials Project"}, {"formula": "IBr", "space_group": "Cmcm", "share_of_atoms": 0.182, "formation_energy_eV_per_atom": -0.07, "structure_is_from": "the Materials Project"}], "energy_above_that_mixture_meV_per_atom": 130}, "structure": {"cell": {"a": 13.307, "b": 7.519, "c": 8.713, "beta": 134.19}, "sites": [["Mn", "2a", 0, 0, 0], ["Mn", "4b", 0.2489, 0.2473, 0.0051], ["I", "2a", 0.6897, 0, 0.7015], ["Br", "2a", 0.2169, 0, 0.7713], ["Br", "2a", 0.2874, 0, 0.2625], ["Br", "2a", 0.7808, 0, 0.2328], ["Br", "4b", -0.0243, 0.2372, 0.7748], ["Br", "4b", 0.5206, 0.2648, 0.2242]], "relaxed_in": "r²SCAN+U+rVV10 (U = 1.7 eV on Mn)", "before_relaxation": {"source": "a calculated one from the Alexandria database", "space_group": "Cm", "cell": {"a": 13.481, "b": 7.585, "c": 8.853, "beta": 127.89}, "sites": [["Mn", "2a", 0, 0, 0], ["Mn", "4b", 0.2492, 0.2475, 0.0018], ["I", "2a", 0.7152, 0, 0.7298], ["Br", "2a", 0.2384, 0, 0.7985], ["Br", "2a", 0.2686, 0, 0.2361], ["Br", "2a", 0.7602, 0, 0.2006], ["Br", "4b", 0.0017, 0.2302, 0.8044], ["Br", "4b", 0.4965, 0.2702, 0.1948]]}}, "notes_on_the_results": {"notes": ["Through its 1 I and 5 Br, each Mn shares edges with 4 Mn.", "The strongest bonds, judged by their lengths, form layers, and the shortest contact between those is I–Br at 3.64 Å.", "Occupations of the d shells' natural orbitals, out of 1 for each spin, with U = 1.7 eV on Mn: Mn1, majority 1.00 × 3, 0.98, 0.78 and minority 0.21, 0.13, 0.06, 0.03 × 2; Mn2, majority 1.00 × 3, 0.98, 0.91 and minority 0.15, 0.12, 0.04, 0.03, 0.02.", "The electrons with a U may settle in several states, and this is the lowest that a search found in this cell.", "The crystal comes out as a metal with its U, which suits insulators: a U favours moments, and an order of charges or orbitals that would open a gap can be missed."]}, "run_times": {"relaxation_and_ground_state": ["The learned potential PET-OMat, first guess at the structure, which DFT may not use (11 atoms): 8 s on 4 vCPUs (Intel Xeon).", "r²SCAN+U+rVV10 single point, 4 runs (11 atoms, spin-polarised): from 17 s (18 k-points, light settings) to 24 s (3×3×3 k-mesh) on 4 vCPUs (Intel Xeon), summing to 81 s.", "r²SCAN+U+rVV10 single point, 24 runs (spin-polarised): from 8 s (22 atoms, 32 k-points, light settings) to 29 s (22 atoms, 36 k-points, light settings) on 16 vCPUs, summing to 6.2 min.", "r²SCAN+U+rVV10 search for the lowest filling of the orbitals, 3 runs (spin-polarised, light settings): from 37 s (11 atoms, 2×2×2 k-mesh) to 76 s (22 atoms, 4 k-points) on 4 vCPUs (Intel Xeon), summing to 2.7 min.", "r²SCAN+U+rVV10 relaxation, 7 runs (spin-polarised): from 41 s (11 atoms, 100 k-points, 9 steps) to 6.0 min (22 atoms, 72 k-points, 8 steps) on 16 vCPUs, summing to 14 min.", "r²SCAN+U+rVV10 single point with band energies, 3 runs (11 atoms, 360 k-points, spin-polarised): from 55 s (bands at 206 k-points) to 84 s (bands at 50 k-points) on 16 vCPUs, summing to 3.3 min.", "r²SCAN+U+rVV10 single point with density of states (11 atoms, 4×4×4 k-mesh, 8×8×8 k-mesh for the density of states, spin-polarised): 64 s on 16 vCPUs (Intel Xeon).", "r²SCAN+U+rVV10+SOC single point with density of states (11 atoms, 4×4×4 k-mesh, 8×8×8 k-mesh for the density of states): 71 s on 16 vCPUs (AMD EPYC).", "Together these used 7.1 vCPU-hours."]}}